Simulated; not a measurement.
{"formula": "HfCrSi", "space_group": "P4/nmm", "property": "electric field gradients and quadrupole couplings", "method": {"name": "r²SCAN", "program": "dft", "known_error": "In our tests on 74 crystals, none a known magnet or with a U, 83 quadrupole couplings lay typically 10% from the measured ones, but small ones can be far off, and in four salts with nearly degenerate d orbitals Fe's Mössbauer splittings were mostly 1.6 to 3 times too large."}, "notes": ["The gradients are for atoms at rest. Vzz is the tensor's principal value of largest size. A coupling is the size of eQVzz/h, for the isotope's tabulated quadrupole moment Q (Stone, IAEA, INDC(NDS)-0833, 2021).", "Spin–orbit coupling is left out, which can move the gradients at and beside Hf. In our tests it moved some heavy elements' by next to nothing, and Bi's in Bi₂Se₃ by over half.", "The gradients are those of the magnetic state, whose order, uneven filling of the orbitals or slight distortion can give a site a gradient or an asymmetry that the structure's symmetry forbids. Where it makes a site's atoms differ, the largest is given. An NQR line leaves out the hyperfine field of that order, which would split it.", "The remaining notes are on the crystal's structure and ground state.", "r²SCAN can give a metal moments that are too large, or that the real one lacks, and can choose the wrong order.", "r²SCAN's large moments on Cr made several metals' volumes over 5% too large in our tests."], "caution": "Some of these results are doubtful; see the notes after them.", "values": {"sites": {"Hf": {"Vzz_1e21_V_per_m2": -5.78, "asymmetry": 0.0, "isotope": "177Hf", "quadrupole_coupling_size_MHz": 471, "highest_NQR_line_MHz": 101}, "Cr": {"Vzz_1e21_V_per_m2": 0.82, "asymmetry": 0.0, "Vzz_axis": "along c", "isotope": "53Cr", "quadrupole_coupling_size_MHz": 2.98, "highest_NQR_line_MHz": 1.49}, "Si": {"Vzz_1e21_V_per_m2": 0.26, "asymmetry": 0.0}}}, "structure": {"origin_choice": 2, "cell": {"a": 3.709, "c": 6.989}, "sites": [["Hf", "2c", 0.25, 0.25, 0.3559], ["Cr", "2a", 0.75, 0.25, 0], ["Si", "2c", 0.25, 0.25, 0.7499]], "relaxed_in": "r²SCAN", "starting_structure": "a calculated one from the Alexandria database"}, "ground_state": {"method": "r²SCAN", "program": "dft", "energy_above_hull_meV_per_atom": 0, "magnetic_order": "antiferromagnetic"}, "notes_on_the_results": {"notes": ["By Löwdin's projections, Cr's d orbitals hold 5.06 electrons, and dxy + dx²−y² − (dxz + dyz)/2 − dz² is +0.09, with z along the axis of Vzz. These counts move charge from anions to cations, so they compare only between sites with like neighbours, and to about 0.03 electron. A positive imbalance makes Vzz more positive, but uneven p orbitals, which aren't counted, often outweigh it.", "At Hf and Si, a coarser mesh of k-points may change the gradient by up to a quarter, or by 0.04 × 10²¹ V/m² where it is small.", "The remaining notes are on the crystal's structure and ground state.", "The crystal's relaxation began in space group Pmmn with 6 atoms in the primitive cell, and ended within 0.03 Å of the higher symmetry of space group P4/nmm."]}, "run_times": {"this_property": ["r²SCAN single point with electric field gradients, 2 runs (12 atoms, spin-polarised): 26 s (484 k-points) and 28 s (972 k-points) on 16 vCPUs (Intel Xeon).", "r²SCAN single point (12 atoms, 484 k-points, spin-polarised): 35 s on 16 vCPUs (Intel Xeon).", "Together these used 24 vCPU-minutes."]}}